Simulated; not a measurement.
{"formula": "La2PtGa2", "space_group": "C2/m", "property": "Bader charges", "method": {"name": "r²SCAN, with Bader's analysis of the density", "program": "our DFT code", "known_error": "In our tests on over 100 crystals, our DFT code's and VASP's mean charges of an element differed by 0.01 e in the median, and by about 0.3 e at most, in perchlorates, where our DFT code's match a calculation with all the electrons."}, "notes": ["Sites are numbered by element in the order of the structure's list, and are given only where an element's atoms differ by 0.05 e or more.", "A Bader charge is not an oxidation state: in a salt it's usually smaller, and in an alloy it also counts how the atoms share the space.", "Our own script averages the atoms' charges, and gives any maximum of the density on a bond between two like atoms of a non-metal or metalloid to those atoms.", "Electrons between the atoms, as in an electride, count as an atom's unless the density has a maximum there.", "The values leave out spin–orbit coupling."], "caution": "The crystal's structure or ground state is in some doubt; see the notes after the results.", "structure": {"cell": {"a": 11.251, "b": 4.414, "c": 11.727, "beta": 120.44}, "sites": [["La", "4i", 0.0594, 0, 0.3514], ["La", "4i", 0.2037, 0, 0.115], ["Pt", "4i", 0.2532, 0, 0.6824], ["Ga", "4i", 0.3759, 0, 0.4219], ["Ga", "4i", 0.4919, 0, 0.1096]], "relaxed_in": "r²SCAN", "starting_structure": "a calculated one from the Alexandria database"}, "values": {"mean_charges_e": {"La": 1.46, "Pt": -1.54, "Ga": -0.69}, "charges_of_unlike_sites_e": {"La1": 1.55, "La2": 1.37, "Ga1": -0.37, "Ga2": -1.01}, "mean_basin_volumes_Å3": {"La": 24.1, "Pt": 28.3, "Ga": 24.5}}, "ground_state": {"method": "r²SCAN", "program": "our DFT code", "energy_above_hull_meV_per_atom": 78, "magnetic_order": "none"}, "notes_on_the_results": {"notes": ["The remaining notes are on the crystal's structure and ground state.", "The crystal's relaxation moved far from the starting structure."]}, "run_times": {"this_property": ["Our DFT code, r²SCAN single point with Bader charges (10 atoms, 450 k-points): 23 s on 16 vCPUs (AMD EPYC)."]}}